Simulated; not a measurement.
{"formula": "ZrRuSb", "space_group": "F-43m", "property": "Raman spectrum", "method": {"name": "harmonic modes at Γ, from force constants by perturbation theory in r²SCAN", "program": "The DFT code, with our own scripts for the modes and their symmetries", "known_error": "In our tests on 8 metals, half of 23 measured Raman lines were met within 2.1%, but three were 13 to 15% off."}, "notes": ["Only a few kinds of bond are examined in naming a mode's motion, so it may also stretch others.", "The lines' areas aren't calculated.", "The k-points can move a metal's low modes far: in our tests a denser mesh raised one by half in one metal, and made a large imaginary one real in another.", "The values leave out spin–orbit coupling."], "caution": "Some of these results are doubtful; see the notes after them.", "structure": {"cell": {"a": 6.314}, "sites": [["Zr", "4a", 0, 0, 0], ["Ru", "4c", 0.25, 0.25, 0.25], ["Sb", "4b", 0.5, 0.5, 0.5]], "relaxed_in": "r²SCAN", "starting_structure": "a calculated one from the Materials Project"}, "values": {"lines_allowed_by_symmetry": 2, "strongest_line_cm-1": null, "strongest_line_percent_of_area": null, "strongest_line_efficiency_1e-9_per_cm_per_sr": null, "total_efficiency_1e-9_per_cm_per_sr": null, "lines": [{"frequency_cm-1": 148, "symmetry": "T2", "kinetic_energy_and_motion": "Ru 58%, Sb 41%; stretches Ru–Sb"}, {"frequency_cm-1": 185, "symmetry": "T2", "kinetic_energy_and_motion": "Zr 71%, Sb 20%"}], "optical_modes_by_where_symmetry_allows_them": {"Raman and infrared": "2T2"}}, "ground_state": {"method": "r²SCAN", "program": "dft", "energy_above_hull_meV_per_atom": 60, "magnetic_order": "none"}, "notes_on_the_results": {"notes": ["In r²SCAN the crystal has no gap, so any laser would be in resonance.", "A separate calculation of its harmonic spectrum, by frozen waves, found no imaginary mode at its own wavevectors."]}, "run_times": {"this_property": ["r²SCAN DFPT Γ-point phonons with their ground state (3 atoms, 15×15×15 k-mesh): 81 s on 16 vCPUs (AMD EPYC)."]}}